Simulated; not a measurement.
{"formula": "W2O4(PO4)", "space_group": "P2_12_12_1", "property": "pair of antisites", "of": {"defect": "O and P on each other's sites", "charge": 0}, "method": {"name": "r²SCAN+U (U = 3 eV on W) supercell, relaxed in a fixed cell", "program": "dft", "known_error": "It wasn't checked against measurement; in our tests larger cells changed it by up to 0.52 eV, and may change it by more where the two atoms aren't neighbours or leave their sites."}, "notes": ["An element's sites are numbered in the order in which the structure lists them.", "The values leave out spin–orbit coupling.", "The remaining notes are on the crystal's structure and ground state.", "The magnetic orders were compared without spin–orbit coupling, which is strong on W, and can change which is lowest.", "r²SCAN+U can choose the wrong magnetic order, or give one to a crystal that really has none.", "A U can give moments to a compound with one d electron that really has none, as it does the metal SrVO₃, and VO₂, whose ions really pair."], "caution": "The crystal's structure or ground state is in some doubt; see the notes after the results.", "values": {"energy_to_exchange_two_nearby_atoms_eV": null}, "structure": {"cell": {"a": 5.296, "b": 6.606, "c": 17.438}, "sites": [["W", "4a", 0.2423, 0.0884, 0.4556], ["W", "4a", 0.2442, 0.7467, 0.6274], ["P", "4a", 0.2333, 0.4497, 0.312], ["O", "4a", 0.0233, 0.5617, 0.5874], ["O", "4a", 0.0235, 0.0529, 0.1789], ["O", "4a", 0.018, 0.9011, 0.4025], ["O", "4a", 0.0351, 0.7311, 0.0047], ["O", "4a", 0.052, 0.408, 0.8341], ["O", "4a", 0.2332, 0.6093, 0.7281], ["O", "4a", 0.2424, 0.2589, 0.3615], ["O", "4a", 0.2458, 0.9088, 0.5412]], "relaxed_in": "r²SCAN+U (U = 3 eV on W)", "starting_structure": "a measured one from the Crystallography Open Database"}, "ground_state": {"method": "r²SCAN+U", "program": "dft", "energy_above_hull_meV_per_atom": 0, "magnetic_order": "ferromagnetic", "kind_of_order_is_decided_in_this_method": false}, "notes_on_the_results": {"notes": ["Its energy isn't settled. The relaxation of one of its forms didn't finish, and that may lie lower than the rest. A pair that lies 5.02 eV above the cheapest fails a check. It changes the moments of atoms over 5.3 Å away by up to 0.3 μB, so the supercell has left the crystal's magnetic state. In a supercell of 88 atoms that repeats every 8.5 Å, the calculation gave 6.25 eV for the exchange of O2–P (1.53 Å). The cell's net moment changed by −2.03 μB. A lone swap's energy in this crystal may be very different, so nothing here counts as a value. A learned potential (PET-OMat) finds the crystal itself ready to distort, which may be its own error, so DFT started from the undistorted crystal. Other minima weren't looked for, and one may be lower. O6–P (1.52 Å), O5–P (1.52 Å), O7–P (1.53 Å), O3–P (3.56 Å) and O8–P (3.85 Å) don't count, since on relaxing one of the two atoms goes back to its own site, or to another site of its element, or a like atom takes the site that it left. But the exchange of O6–P (1.52 Å) then leaves another defect, with an atom of P 1.1 Å from the nearest P site. That takes only about 3.1 eV, on the relaxation's k-points and with no further check, so the crystal may disorder more easily than its swap suggests.", "The remaining notes are on the crystal's structure and ground state.", "The magnetic order is undecided, since the lowest states are too close to rank with confidence.", "The ground state's Fermi level lies about 1.1 eV above a gap of about 1.4 eV, with 4 electrons between them for every 44 atoms.", "The crystal comes out as a metal with its U, which suits insulators: a U favours moments, and an order of charges or orbitals that would open a gap can be missed."]}, "run_times": {"this_property": ["The learned potential PET-OMat, relaxations of a supercell with an antisite pair, 2 runs (88 atoms): 97 s (13 defect positions) and 2.8 min (7 defect positions) on 16 vCPUs.", "r²SCAN+U relaxation in a fixed cell, 22 runs (88 atoms, 16 k-points, spin-polarised): from 3.5 min (14 steps) to 60 min (48 steps) on 16 vCPUs, summing to 10 h.", "r²SCAN+U relaxation in a fixed cell, unfinished (88 atoms, 16 k-points, spin-polarised): 5.0 h on 16 vCPUs (Intel Xeon).", "r²SCAN+U single point, 2 runs (44 atoms, spin-polarised): 17 s (32 k-points) and 87 s (288 k-points) on 16 vCPUs (AMD EPYC).", "r²SCAN+U single point, 2 runs (88 atoms, 144 k-points, spin-polarised): 13 to 28 min each on 32 vCPUs (Intel Xeon).", "Together these used 269 vCPU-hours.", "Its runs, timed or not, include those on the perfect crystal."]}}